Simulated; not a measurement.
{"formula": "Rh14CuZn", "space_group": "P4/mmm", "property": "Bader charges", "method": {"name": "r²SCAN, with Bader's analysis of the density", "program": "our DFT code", "known_error": "In our tests on over 100 crystals, our DFT code's and VASP's mean charges of an element differed by 0.01 e in the median, and by about 0.3 e at most, in perchlorates, where our DFT code's match a calculation with all the electrons."}, "notes": ["Sites are numbered by element in the order of the structure's list, and are given only where an element's atoms differ by 0.05 e or more.", "A Bader charge is not an oxidation state: in a salt it's usually smaller, and in an alloy it also counts how the atoms share the space.", "Our own script averages the atoms' charges, and gives any maximum of the density on a bond between two like atoms of a non-metal or metalloid to those atoms.", "Electrons between the atoms, as in an electride, count as an atom's unless the density has a maximum there."], "structure": {"cell": {"a": 5.362, "c": 7.572}, "sites": [["Rh", "1a", 0, 0, 0], ["Rh", "1c", 0.5, 0.5, 0], ["Rh", "2e", 0, 0.5, 0.5], ["Rh", "2f", 0, 0.5, 0], ["Rh", "8r", 0.2494, 0.2494, 0.2487], ["Cu", "1b", 0, 0, 0.5], ["Zn", "1d", 0.5, 0.5, 0.5]], "relaxed_in": "r²SCAN", "starting_structure": "a calculated one from the Alexandria database"}, "values": {"mean_charges_e": {"Rh": -0.05, "Cu": 0.24, "Zn": 0.51}, "charges_of_unlike_sites_e": {"Rh1": 0.06, "Rh2": 0.05, "Rh3": -0.13, "Rh4": -0.01, "Rh5": -0.07}, "mean_basin_volumes_Å3": {"Rh": 14.1, "Cu": 10.6, "Zn": 10.3}}, "ground_state": {"method": "r²SCAN", "program": "our DFT code", "energy_above_hull_meV_per_atom": 37, "magnetic_order": "none"}, "run_times": {"this_property": ["Our DFT code, r²SCAN single point with Bader charges (16 atoms, 972 k-points): 26 s on 16 vCPUs (AMD EPYC)."]}}